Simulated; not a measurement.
{"formula": "TlCr4VS8", "space_group": "Cm", "property": "magnetic ground state among collinear orders", "method": {"name": "r²SCAN", "program": "dft", "known_error": "On insulators without a U in our tests, it told rightly whether a magnet has a net moment or is an antiferromagnet in 124 of 135, missed measured ordered moments by 0.4 μB on average, and gave an order to 9 of 22 that really have none. Its competing phases and elements may have used any of our builds. Put on one zero, their energies agreed within 0.13 meV per atom in nine of ten, but about one magnetic run in fifty ended in another state."}, "notes": ["The moments are spins alone, and a site's is that within a sphere whose radius is about 0.4 of its atom's shortest bond.", "A label such as Cr1 counts that element's sites, in the structure's order.", "The values with spin–orbit coupling rest on a further run, with no atom moved and the spins started along c. All the others leave it out."], "caution": "Some of these results are doubtful; see the notes after them.", "values": {"magnetic_order": "antiferromagnetic", "kind_of_order_is_decided_in_this_method": true, "net_moment_μB_per_formula_unit": 0.0, "site_moments_μB": {"Cr1": [2.7, -2.7], "Cr2": [2.69, -2.69], "Cr3": [2.62, -2.62], "Cr4": [2.74, -2.74], "V": [1.61, -1.61], "S1": [0.05, -0.05], "S2": [0.05, -0.05], "S3": [0.09, -0.09], "S5": [0.09, -0.09], "S6": [0.1, -0.1]}, "with_spin_orbit": {"sizes_of_spin_moments_μB": {"Cr": {"from": 2.62, "to": 2.74}, "V": 1.61}}, "without_it_on_the_same_k_points": {"sizes_of_spin_moments_μB": {"Cr": {"from": 2.62, "to": 2.74}, "V": 1.61}}, "list_of_orders": [{"order": "the ground state's order (spins opposed in all of the Cr1–Cr2 pairs at 2.95 Å, none of the Cr4–V pairs at 3.03 Å, all of the Cr3–V pairs at 3.26 Å, none of the Cr1–V pairs at 3.72 Å, all of the Cr3–Cr4 pairs at 4.36 Å, all of the Cr2–Cr3 pairs at 4.41 Å and all of the Cr1–Cr2 pairs at 4.55 Å)", "energy_meV_per_magnetic_atom": -35}, {"order": "spins opposed in all of the Cr1–Cr2 pairs at 2.95 Å, none of the Cr4–V pairs at 3.03 Å, all of the Cr3–V pairs at 3.26 Å, all of the Cr1–V pairs at 3.72 Å, all of the Cr3–Cr4 pairs at 4.36 Å, all of the Cr2–Cr3 pairs at 4.41 Å and all of the Cr1–Cr2 pairs at 4.55 Å", "energy_meV_per_magnetic_atom": -32}, {"order": "spins opposed in none of the Cr1–Cr2 pairs at 2.95 Å, none of the Cr4–V pairs at 3.03 Å, all of the Cr3–V pairs at 3.26 Å, none of the Cr1–V pairs at 3.72 Å, all of the Cr3–Cr4 pairs at 4.36 Å, all of the Cr2–Cr3 pairs at 4.41 Å and none of the Cr1–Cr2 pairs at 4.55 Å", "energy_meV_per_magnetic_atom": -20}, {"order": "Cr opposed to V (spins opposed in none of the Cr1–Cr2 pairs at 2.95 Å, all of the Cr4–V pairs at 3.03 Å, all of the Cr3–V pairs at 3.26 Å, all of the Cr1–V pairs at 3.72 Å, none of the Cr3–Cr4 pairs at 4.36 Å, none of the Cr2–Cr3 pairs at 4.41 Å and none of the Cr1–Cr2 pairs at 4.55 Å)", "energy_meV_per_magnetic_atom": -13.9}, {"order": "parallel spins", "energy_meV_per_magnetic_atom": 0}]}, "structure": {"cell": {"a": 17.938, "b": 3.469, "c": 8.654, "beta": 105.01}, "sites": [["Tl", "2a", 0, 0, 0], ["Cr", "2a", 0.1514, 0, 0.4698], ["Cr", "2a", 0.1953, 0, 0.8223], ["Cr", "2a", 0.4889, 0, 0.4894], ["Cr", "2a", 0.7866, 0, 0.1574], ["V", "2a", 0.8394, 0, 0.5196], ["S", "2a", 0.0662, 0, 0.6383], ["S", "2a", 0.2548, 0, 0.3361], ["S", "2a", 0.3189, 0, 0.0013], ["S", "2a", 0.4101, 0, 0.6756], ["S", "2a", 0.5775, 0, 0.3213], ["S", "2a", 0.6619, 0, 0.9772], ["S", "2a", 0.7309, 0, 0.6461], ["S", "2a", 0.9166, 0, 0.3308]], "relaxed_in": "r²SCAN", "starting_structure": "a calculated one from the Materials Project"}, "ground_state": {"method": "r²SCAN", "program": "dft", "energy_above_hull_meV_per_atom": 3}, "notes_on_the_results": {"notes": ["By their coarse meshes of k-points, the list's energies can be several meV off.", "Spins are opposed in all of the Cr1–Cr2 pairs at 2.95 Å and in none of the Cr4–V pairs at 3.03 Å.", "This is the lowest state found from 54 collinear starts. The list's distances and energies, per Cr or V atom, are from rougher runs with fewer k-points, on one structure close to the final one. With the two compared states relaxed and with the full k-points, this state lies 21 meV per Cr or V atom below parallel spins. The list leaves out further states, from −0.8 up.", "Without a U, the gap in r²SCAN of a compound with moments on an open d shell can be several times too narrow."]}}